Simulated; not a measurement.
{"formula": "SbAsSe3", "space_group": "Pnma", "property": "dielectric response", "method": {"name": "r²SCAN perturbation theory for the field, and r²SCAN+rVV10 finite displacements for the vibrations, at 0 K", "program": "dft", "known_error": "In our tests against measurements, in r²SCAN, electronic permittivities of main-group and closed-shell compounds were typically 4% too high (65 crystals), and static ones over 40 were from 6 to 130% too high, the largest worst (8, mostly measured at room temperature)."}, "notes": ["In our tests on crystals that have gaps under 1.5 eV and no Pb or Bi, the electronic permittivity was up to 40% off.", "The indices and the reflectance, at normal incidence, hold well below the gap and above the vibrations, and the polarisability is by Clausius and Mossotti's relation. A single permittivity is a mean over directions, and the single index and the reflectance follow from the mean electronic permittivity. The principal indices are listed lowest first, and the birefringence is their spread.", "Tensors have x along a and y in the plane of a and b, and a Born tensor is that of the atom at its site's listed position, with a row for each direction of the field. An element's sites are numbered in the structure's order.", "The listed frequencies are harmonic, at Γ and transverse, with each degenerate set given once. Stability away from Γ wasn't calculated.", "The values leave out spin–orbit coupling.", "The remaining notes are on the crystal's structure and ground state.", "Without spin–orbit coupling, a narrow gap in r²SCAN+rVV10 of a compound of Sb, Te, Hg or Tl can be too wide as well as too narrow."], "structure": {"cell": {"a": 9.62, "b": 3.873, "c": 13.865}, "sites": [["Sb", "4c", 0.0292, 0.25, 0.1361], ["As", "4c", 0.147, 0.25, 0.5549], ["Se", "4c", 0.1656, 0.25, 0.9725], ["Se", "4c", 0.2992, 0.25, 0.71], ["Se", "4c", 0.5021, 0.25, 0.1199]], "relaxed_in": "r²SCAN+rVV10", "starting_structure": "a calculated one from the Alexandria database"}, "values": {"static_permittivity": 88.3, "electronic_permittivity": 18.0, "ionic_permittivity": 70.3, "refractive_index": 4.24, "principal_refractive_indices": [3.636, 4.327, 4.698], "birefringence": 1.061, "reflectance_below_the_gap": 0.383, "electronic_polarisability_Å3_per_formula_unit": 26.2, "static_permittivity_tensor": [[125, 0, 0], [0, 117, 0], [0, 0, 22.7]], "electronic_permittivity_tensor": [[18.7, 0, 0], [0, 22.1, 0], [0, 0, 13.2]], "born_charges_e": [{"site": "Sb", "mean": 4.53, "tensor": [[4.29, 0, 1.47], [0, 5.74, 0], [0.46, 0, 3.56]]}, {"site": "As", "mean": 5.31, "tensor": [[6.22, 0, 3.12], [0, 7.34, 0], [0.89, 0, 2.38]]}, {"site": "Se1", "mean": -3.42, "tensor": [[-3.75, 0, -1.9], [0, -4.55, 0], [-0.86, 0, -1.95]]}, {"site": "Se2", "mean": -3.12, "tensor": [[-3.94, 0, -1.53], [0, -3.46, 0], [-0.42, 0, -1.97]]}, {"site": "Se3", "mean": -3.3, "tensor": [[-2.82, 0, 1.23], [0, -5.07, 0], [0.4, 0, -2.02]]}], "infrared_active_frequencies_cm-1": [20, 41, 54, 56, 69, 77, 79, 90, 98, 102, 131, 140, 142, 144, 147, 150, 193, 194, 213, 213, 231, 241], "permittivity_that_each_adds": [0.27, 0.16, 1.83, 16.8, 0.01, 18.0, 29.9, 0.12, 0.06, 0.01, 0.81, 0.03, 0.03, 0.86, 0.14, 0.0, 0.31, 0.63, 0.1, 0.0, 0.18, 0.0], "other_optical_frequencies_cm-1": [24, 29, 36, 54, 56, 65, 68, 68, 73, 77, 77, 77, 78, 95, 97, 100, 106, 114, 117, 130, 130, 137, 140, 140, 142, 142, 144, 170, 175, 188, 194, 196, 213, 223, 224], "highest_polar_longitudinal_frequency_cm-1": 241}, "ground_state": {"method": "r²SCAN+rVV10", "program": "dft", "energy_above_hull_meV_per_atom": 14, "magnetic_order": "none"}, "notes_on_the_results": {"notes": ["Light that passes straight through the layers has indices of 4.327 and 4.698, which differ by 0.371.", "Of the 70.3 that the ions add to the mean permittivity, 29.9 comes from the vibration at 79 cm⁻¹ (kinetic energy 52% Se, 36% As and 12% Sb), 18.0 from that at 77 cm⁻¹ (74% Se, 16% As and 11% Sb) and 16.8 from that at 56 cm⁻¹ (46% As, 41% Se and 13% Sb). The lowest vibration that adds 0.1 or more is at 20 cm⁻¹ (45% Se, 33% Sb and 22% As), and adds 0.27. The polar vibrations' mean frequency, weighted by what each adds and taken over inverse squares, is 69 cm⁻¹.", "The lowest optical vibration's kinetic energy is 45% Se, 33% Sb and 22% As, and the highest one's 51% As and 41% Se.", "The structure's symmetry forbids piezoelectricity."]}, "run_times": {"this_property": ["r²SCAN+rVV10 finite-difference Γ-point phonons with their ground state (20 atoms, 72 k-points): 22 min on 16 vCPUs (AMD EPYC).", "r²SCAN DFPT permittivity and Born charges with their ground state (20 atoms, 72 k-points, 144-point k-mesh for the field's response in a reduced basis): 25 min on 16 vCPUs (AMD EPYC).", "r²SCAN DFPT permittivity and Born charges with their ground state (20 atoms, 312 k-points, 2,080-point k-mesh for the field's response in a reduced basis): 65 min on 32 vCPUs (Intel Xeon).", "Together these used 47 vCPU-hours."]}}